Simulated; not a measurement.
{"formula": "Ir2HfIn", "space_group": "I4/mmm", "property": "Bader charges", "method": {"name": "r²SCAN, with Bader's analysis of the density", "program": "our DFT code", "known_error": "In our tests on over 100 crystals, our DFT code's and VASP's mean charges of an element differed by 0.01 e in the median, and by about 0.3 e at most, in perchlorates, where our DFT code's match a calculation with all the electrons."}, "notes": ["A Bader charge is not an oxidation state: in a salt it's usually smaller, and in an alloy it also counts how the atoms share the space.", "Our own script averages the atoms' charges, and gives any maximum of the density on a bond between two like atoms of a non-metal or metalloid to those atoms.", "Electrons between the atoms, as in an electride, count as an atom's unless the density has a maximum there.", "The values leave out spin–orbit coupling."], "structure": {"cell": {"a": 4.316, "c": 7.239}, "sites": [["Ir", "4d", 0, 0.5, 0.25], ["Hf", "2a", 0, 0, 0], ["In", "2b", 0, 0, 0.5]], "relaxed_in": "r²SCAN", "starting_structure": "a calculated one from the Open Quantum Materials Database"}, "values": {"mean_charges_e": {"Ir": -1.26, "Hf": 1.83, "In": 0.68}, "mean_basin_volumes_Å3": {"Ir": 20.6, "Hf": 12.0, "In": 14.2}}, "ground_state": {"method": "r²SCAN", "program": "our DFT code", "energy_above_hull_meV_per_atom": 0, "magnetic_order": "none"}, "run_times": {"this_property": ["Our DFT code, r²SCAN single point with Bader charges (4 atoms, 3,456 k-points): 21 s on 4 vCPUs (AMD EPYC)."]}}